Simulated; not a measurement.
{"formula": "AgGaSnSe4", "space_group": "I-4", "property": "effective masses", "method": {"name": "r²SCAN+rVV10 without spin–orbit coupling or phonons, as the bare bands' conductivity masses, averaged over each edge's carriers at 300 K", "program": "The DFT code and BoltzTraP2 26.3.1", "known_error": "In our tests against HSE06 with spin–orbit coupling, r²SCAN's mean masses were 8% off for the electrons of 12 semiconductors and 13% off for the holes of nine, which were mostly too light."}, "notes": ["A carrier's mass is the harmonic mean over directions.", "The distance to the next band is the least at one k-point, among the states within 0.1 eV of the edge.", "Spin–orbit coupling on its heavy atoms can change the masses markedly.", "Spin–orbit coupling splits a degenerate valence top, and can make the holes' density-of-states mass lighter.", "The remaining notes are on the crystal's structure and ground state.", "r²SCAN+rVV10 puts Cu's and Ag's filled d levels too high, so such a compound's gap is typically 0.6 to 1.1 eV too narrow, and can close."], "values": {"electron_mass_mₑ": 0.19, "electron_masses_by_direction_mₑ": {"in the ab plane": 0.17, "along c": 0.26}, "electron_density_of_states_mass_mₑ": 0.18, "effective_density_of_conduction_states_at_300_K_per_cm3": 2e+18, "conduction_bottom_at": "Γ", "distance_to_the_next_conduction_band_eV": 1.54, "hole_mass_mₑ": 1.0, "hole_masses_by_direction_mₑ": {"in the ab plane": 1.1, "along c": 0.93}, "hole_density_of_states_mass_mₑ": 4.8, "effective_density_of_valence_states_at_300_K_per_cm3": 2.7e+20, "valence_top_at": "Γ", "distance_to_the_next_valence_band_eV": 0.0}, "structure": {"cell": {"a": 5.834, "c": 10.883}, "sites": [["Ag", "2a", 0, 0, 0], ["Ga", "2b", 0, 0, 0.5], ["Sn", "2c", 0, 0.5, 0.25], ["Se", "8g", 0.2153, 0.2519, 0.6329]], "relaxed_in": "r²SCAN+rVV10", "starting_structure": "a calculated one from the Materials Project"}, "ground_state": {"method": "r²SCAN+rVV10", "program": "dft", "energy_above_hull_meV_per_atom": 10, "magnetic_order": "none"}, "notes_on_the_results": {"notes": ["Two bands meet at the valence top, to within 5 meV."]}, "run_times": {"this_property": ["r²SCAN+rVV10 single point with band energies (7 atoms, 4×4×4 k-mesh, bands at 48 k-points): 18 s on 4 vCPUs (AMD EPYC).", "r²SCAN+rVV10 single point with band energies, 5 runs (7 atoms, 4×4×4 k-mesh): from 11 s (bands at 259 k-points) to 23 s (bands at 287 k-points) on 16 vCPUs (AMD EPYC), summing to 71 s.", "BoltzTraP2, band interpolation and Boltzmann transport (7 atoms, 4 bands, 822 irreducible k-points): 37 s on 4 vCPUs (AMD EPYC).", "Together these used 23 vCPU-minutes."]}}